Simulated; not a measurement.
{"film": "amorphous In–Ga–Zn oxide (In:Ga:Zn = 4:2:3)", "defect": "an oxygen vacancy", "method": "Plane-wave PAW DFT in VASP 6.6.1, with the potentials In_d, Ga_d_GW, Zn, O and H, at 450 eV, in a periodic amorphous cell of about 72 metal atoms, made self-consistent at the one k-point (¼, ¼, ¼). Each run begins with a rough one in PBEsol, which in a charged cell gives a BRMIX warning, as it starts from neutral atoms. Every run is a single point at a structure that r²SCAN relaxed in our DFT code, in a cell that a learned potential had quenched. A defect's structure is a minimum from a search about one site. It needn't be the lowest there, nor its charge the stable one. The cell has one defect for about 100 O, and a uniform background cancels any charge. Its O are matched to the perfect film's by the least movement, which also names any vacant site, and a distance from the defect is from the nearest of that site and its H. The O K edge is the absorption of X-rays by one O's 1s electron, in the dipole approximation, as the mean of three polarisations. The cell is made self-consistent, without spin, with a whole 1s electron or half of one taken from that O and from the cell, in the meta-GGA r²SCAN or LAK. With that density held, the empty levels are found at four special k-points. A line's energy is its level, plus the cost in total energy of the whole hole in the same functional, plus one constant for each method, which puts crystalline ZnO's highest peak at 537.6 eV, the median of seven published spectra, which span 1.1 eV. Lines are Gaussians, 1 eV wide at half height, and there are no vibrations or excitations of a second electron. Everything is for 528 to 548 eV. The edge is where the cross-section first reaches 0.25 Mb, the mean energy is weighted by it, and a peak is a maximum that stands out by 3% of the highest. An initial-state shift is the depth of r²SCAN's 1s level with no hole, less the mean in the perfect cell. For that, the levels of the half of the atoms that lie furthest from the defect are aligned with the perfect cell's. The O is the hydroxyl's, or at a vacancy the one within 4 Å whose level the vacancy changes most, up or down. It's compared with the O at the same site of the perfect film. A film's spectrum would be the mean over all its O. The initial-state shifts aren't corrected for the charged defect's periodic images or background. In, Ga and Zn count as bonded to O within 2.65, 2.35 and 2.5 Å, and to H within 2.45, 2.2 and 2.25, and H to O within 1.3.", "film's_making": "The film is modelled by 6 cubic, periodic and stoichiometric cells of 168 atoms, with no surface and no hydrogen of their own. A learned potential cooled each from a melt, at 10 K/ps from 1,900 to 700 K, at no pressure. 2 more of this film's cells were dropped for beginning to crystallise. r²SCAN relaxed the cells to zero pressure, though a cube keeps a shear stress of about 1 GPa, and aged them: it put a vacancy (neutral, and +2) or a proton at each O, or a hydride beside each metal atom, relaxed, undid that and relaxed again, and kept any form that was over 0.04 eV lower with no O–O or metal–metal bond. A wider search can still find lower ones. A sputtered or ALD film isn't made so, and its structure may differ.", "known_errors": "At three sites in r²SCAN with a whole hole, a 3×3×3 mesh in place of the four k-points changed the cross-section by 1% on average, and moved the edge and peaks by at most 0.1 eV, though a faint peak can come or go. No larger cell was tried, and no second code has repeated a spectrum.", "lab_check": "Six measured peaks of crystalline β-Ga₂O₃, In₂O₃ and Mg(OH)₂ were compared with our nearest ones. On the scale that we had fixed beforehand, from the highest peaks of ZnO and MgO, r²SCAN's with a whole hole were 1.0 eV off on average, or 30% of the peaks' spacing, which misses our bar of 15%. That matched different peaks of MgO, so after seeing the spectra we set the scale here on ZnO alone. On it the miss is 0.5 eV (15%) with a whole hole in either functional, which is no fresh test. Half a hole does as well on the oxides, but gives no separate first peak in the hydroxide. The heights weren't checked, and we found no measured spectrum of a film like these or of a defect.", "series": "O K edges: oxygen vacancies in amorphous In–Ga–Zn oxide (In:Ga:Zn = 4:2:3)", "cell": {"name": "cell 1, site 121", "atoms_with_no_defect": "In32 Ga16 Zn24 O96", "side_Å": 12.83, "film's_density_g/cm³": 6.04}, "charge": "+2", "metals_about_the_vacant_site_in_the_perfect_film": "InGaZn", "atoms_within_4_Å_of_the_defect_or_described_below,_by_their_numbers_in_this_cell,_xyz_in_Å": "the vacant site: 0.00 0.00 0.00; O 125: 0.83 -0.05 1.46; Zn 69: 1.79 0.82 -0.28; Ga 46: -0.79 0.49 2.28; In 17: 0.87 -2.15 0.99; O 78: -2.06 -0.47 -1.44; O 73: -1.26 -2.58 0.86; O 115: -2.43 -0.18 1.75; O 113: 2.83 -0.87 -0.76; Zn 71: -2.81 -1.42 0.16; O 130: 0.66 -3.01 -0.88; O 104: -0.28 2.93 -1.53; O 134: -0.85 2.31 2.23; O 100: 2.32 2.13 1.07; O 143: 2.46 1.32 -2.05; Ga 37: 2.43 0.84 2.50; In 3: -1.14 -1.11 -3.22; O 138: 1.12 -1.13 -3.31; In 9: -1.58 3.33 0.12; O 156: -3.21 1.84 -0.02; Ga 33: -3.22 0.94 -1.66; Ga 36: -1.20 -3.47 -0.76; Zn 54: 1.38 0.87 -3.63", "O": "atom 125", "is": "the most changed O within 4 Å", "neighbours_(and_how_many_O_each_metal_has)": "Ga at 1.89 Å (4 O), Ga at 2.11 Å (5 O), In at 2.16 Å (5 O), Zn at 2.17 Å (4 O)", "from_the_defect_Å": 1.68, "in_the_perfect_film": "Ga at 1.89 Å (4 O), Ga at 1.92 Å (5 O), In at 2.29 Å (5 O), In at 2.30 Å (6 O)", "moved_from_there_Å": 1.06, "initial-state_shift_in_r²SCAN_eV": 1.33, "of_which_the_change_from_the_perfect_film_eV": 0.96, "absorption_in_the_perfect_film": {"cross-section_in_Mb_at_every_0.5_eV_from_528_eV": {"r²SCAN, whole hole": "0.00 0.00 0.00 0.00 0.00 0.00 0.01 0.03 0.09 0.24 0.52 0.90 1.22 1.29 1.15 0.89 0.65 0.61 0.74 0.81 0.70 0.60 0.63 0.65 0.65 0.64 0.61 0.51 0.42 0.41 0.41 0.36 0.31 0.28 0.27 0.26 0.24 0.24 0.27 0.31 0.35", "r²SCAN, half a hole": "0.00 0.00 0.00 0.00 0.00 0.01 0.03 0.07 0.14 0.28 0.48 0.76 1.02 1.14 1.15 0.98 0.80 0.88 1.04 1.06 0.85 0.72 0.72 0.79 0.87 0.88 0.76 0.63 0.58 0.57 0.50 0.41 0.36 0.33 0.31 0.29 0.27 0.29 0.32 0.35 0.36", "LAK, whole hole": "0.00 0.00 0.00 0.00 0.00 0.00 0.01 0.03 0.10 0.25 0.53 0.90 1.20 1.24 1.12 0.87 0.64 0.59 0.70 0.77 0.67 0.57 0.61 0.64 0.62 0.60 0.57 0.49 0.41 0.39 0.41 0.37 0.31 0.28 0.26 0.25 0.24 0.23 0.26 0.30 0.33"}, "peaks_in_eV_(and_Mb)": {"r²SCAN, whole hole": "534.3 (1.30), 537.4 (0.81), 539.7 (0.66)", "r²SCAN, half a hole": "534.8 (1.16), 537.3 (1.09), 540.3 (0.89)", "LAK, whole hole": "534.3 (1.25), 537.4 (0.77), 539.4 (0.64)"}, "edge_eV": {"r²SCAN, whole hole": 532.52, "r²SCAN, half a hole": 532.41, "LAK, whole hole": 532.51}, "mean_energy_eV": {"r²SCAN, whole hole": 538.41, "r²SCAN, half a hole": 538.69, "LAK, whole hole": 538.4}}, "absorption_with_the_defect": {"cross-section_in_Mb_at_every_0.5_eV_from_528_eV": {"r²SCAN, whole hole": "0.00 0.00 0.00 0.00 0.00 0.00 0.00 0.02 0.06 0.18 0.50 1.06 1.55 1.53 1.31 1.07 0.76 0.64 0.70 0.81 0.76 0.56 0.43 0.41 0.41 0.40 0.42 0.43 0.44 0.41 0.35 0.34 0.33 0.32 0.32 0.35 0.38 0.39 0.39 0.38 0.37", "r²SCAN, half a hole": "0.00 0.00 0.00 0.00 0.00 0.00 0.01 0.04 0.10 0.22 0.46 0.86 1.29 1.52 1.46 1.25 0.97 0.86 1.02 1.17 1.03 0.75 0.61 0.56 0.52 0.51 0.51 0.54 0.54 0.48 0.44 0.41 0.39 0.39 0.40 0.43 0.44 0.45 0.44 0.42 0.40", "LAK, whole hole": "0.00 0.00 0.00 0.00 0.00 0.00 0.00 0.02 0.07 0.24 0.60 1.16 1.51 1.40 1.21 0.99 0.72 0.63 0.69 0.78 0.72 0.54 0.42 0.39 0.39 0.39 0.41 0.43 0.43 0.39 0.35 0.33 0.32 0.31 0.31 0.33 0.36 0.37 0.38 0.37 0.35"}, "peaks_in_eV_(and_Mb)": {"r²SCAN, whole hole": "534.2 (1.60), 537.6 (0.82)", "r²SCAN, half a hole": "534.6 (1.53), 537.5 (1.17), 546.4 (0.45)", "LAK, whole hole": "534.1 (1.52), 537.6 (0.78)"}, "edge_eV": {"r²SCAN, whole hole": 532.65, "r²SCAN, half a hole": 532.59, "LAK, whole hole": 532.52}, "mean_energy_eV": {"r²SCAN, whole hole": 538.38, "r²SCAN, half a hole": 538.63, "LAK, whole hole": 538.31}}, "change_from_the_perfect_film_eV": {"edge": {"r²SCAN, whole hole": 0.12, "r²SCAN, half a hole": 0.17, "LAK, whole hole": 0.02}, "mean energy": {"r²SCAN, whole hole": -0.03, "r²SCAN, half a hole": -0.06, "LAK, whole hole": -0.09}}, "run_times": ["r²SCAN ground state, with core levels and field gradients, in VASP, 2 runs (167 to 168 atoms): 425 to 526 s each on 16 vCPUs (Intel Xeon).", "r²SCAN single point with a core hole, and its absorption at that density, in VASP, 2 runs (167 to 168 atoms): 2,000 to 2,850 s each on 16 vCPUs (AMD EPYC, Intel Xeon).", "r²SCAN single point with half a core hole, and its absorption at that density, in VASP, 2 runs (167 to 168 atoms): 1,804 to 1,953 s each on 16 vCPUs (AMD EPYC, Intel Xeon).", "LAK single point with a core hole, and its absorption at that density, in VASP, 2 runs (167 to 168 atoms): 1,655 to 3,313 s each on 16 vCPUs (Intel Xeon).", "LAK ground state, with core levels and field gradients, in VASP, 2 runs (167 to 168 atoms): 596 to 1,046 s each on 16 vCPUs (AMD EPYC, Intel Xeon)."]}